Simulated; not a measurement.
{"formula": "Ba3NiNb2O9", "space_group": "P-3m1", "property": "lattice thermal conductivity", "of": {"temperature_K": 600}, "method": {"name": "the phonons' Boltzmann equation with three-phonon, four-phonon and isotope scattering but none by spins, and wave-like tunnelling between branches, on forces from r²SCAN+U", "program": "The DFT code, phono3py 4.13 and FourPhonon 1.3, with our own scripts for the force constants", "known_error": "In our test of r²SCAN near 300 K on 7 crystals with such strongly damped phonons, it was typically a factor of 1.4 from the measured value, and mostly too low. None of those was a metal or a magnet, or held hydrogen."}, "notes": ["The crystal is taken as perfectly ordered, and any mixing of its elements on one kind of site, as in a solid solution, would usually lower the conductivity, and greatly if their masses differ widely.", "The conductivity is a mean over directions, for the perfect lattice as it is at 0 K, whether or not that survives to this temperature.", "The force constants were fitted to the forces in 44 randomly displaced supercells, with Born charges found by perturbation theory with PBEsol+U, on the crystal as relaxed in that, with a U of 6.2 eV on Ni.", "The strongest bonds set the cubic forces' share, which says little of a loosely held atom.", "The carriers' medians are weighted by the heat that each mode carries, and that of the free path needn't be the product of the other two. These medians follow whichever modes still carry the heat, so more scattering can raise them.", "Branches are counted from the lowest at each wavevector.", "The phonons' mesh has 567 wavevectors, and a listed mode's share of the heat is that of all its equivalent wavevectors together. The modes nearest Γ also stand for the longer waves that the mesh misses, so their shares, and those of the lowest frequencies, depend on the mesh.", "Tunnelling between branches is in the conductivity, and is left out of the shares of the heat and of the medians.", "The grains' walls are taken to scatter every phonon. The values by axis within one grain have the bulk crystal's tunnelling.", "An element's sites are numbered in the order in which the structure lists them.", "The heat capacity and the diffusivity too are the vibrations' alone.", "Wavevectors q are in the reciprocal axes of the conventional cell.", "The remaining notes are on the crystal's structure and ground state.", "In our tests on oxides of divalent Mn or Ni, the gap in r²SCAN with a U was mostly too narrow, by up to 1.8 eV.", "r²SCAN+U can choose the wrong magnetic order, or give one to a crystal that really has none."], "caution": "Some of these results are doubtful; see the notes after them.", "values": {"conductivity_W_per_m_K": 2.8, "conductivity_by_axis_W_per_m_K": {"a": 2.9, "b": 2.9, "c": 2.6}, "isotopically_pure_conductivity_W_per_m_K": 2.8, "conductivity_in_100_nm_grains_W_per_m_K": 2.3, "conductivity_by_axis_within_one_100_nm_grain_W_per_m_K": {"a": 2.5, "b": 2.5, "c": 2.1}, "frequency_below_which_heat_is_carried_in_100_nm_grains_cm-1": {"50%": 80, "90%": 322}, "percent_of_heat_by_the_lowest_three_branches_in_100_nm_grains": 55, "lattice_thermal_diffusivity_mm2_per_s": 0.98, "isochoric_heat_capacity_MJ_per_m3_K": 2.87, "heat_carriers": {"median_free_path_nm": 14, "median_speed_km_per_s": 2.9, "median_lifetime_ps": 4.7, "percent_of_heat_capacity_that_carries_half_the_heat": 0.57}, "frequency_below_which_heat_is_carried_cm-1": {"50%": 62, "90%": 300}, "percent_of_heat_by_frequency_cm-1": {"0 to 50": 38, "50 to 100": 28, "100 to 150": 5, "150 to 200": 12, "200 to 250": 5, "250 to 300": 2, "300 to 350": 4, "350 to 400": 3, "over 400": 3}, "percent_of_heat_by_branch": {"1": 16, "2": 23, "3": 26, "4": 1, "5": 1, "6": 1, "7 to 45": 33}, "modes_that_carry_the_most_heat": [{"branch": 3, "at": "q = (1/9, 0, 0)", "equivalent_wavevectors": 6, "frequency_cm-1": 47, "speed_km_per_s": 6.1, "lifetime_ps": 15, "percent_of_heat": 9.7}, {"branch": 3, "at": "q = (0, 0, 1/7)", "equivalent_wavevectors": 2, "frequency_cm-1": 44, "speed_km_per_s": 6.2, "lifetime_ps": 20, "percent_of_heat": 4.6}, {"branch": 2, "at": "q = (1/9, 0, 0)", "equivalent_wavevectors": 6, "frequency_cm-1": 26, "speed_km_per_s": 3.4, "lifetime_ps": 20, "percent_of_heat": 4.3}, {"branch": 3, "at": "q = (1/9, 0, 1/7)", "equivalent_wavevectors": 6, "frequency_cm-1": 62, "speed_km_per_s": 5.6, "lifetime_ps": 8.1, "percent_of_heat": 3.9}, {"branch": 2, "at": "q = (0, 1/9, 1/7)", "equivalent_wavevectors": 6, "frequency_cm-1": 37, "speed_km_per_s": 3.4, "lifetime_ps": 19, "percent_of_heat": 3.4}, {"branch": 1, "at": "q = (0, 1/9, 1/7)", "equivalent_wavevectors": 6, "frequency_cm-1": 36, "speed_km_per_s": 3.4, "lifetime_ps": 17, "percent_of_heat": 3.0}, {"branch": 2, "at": "q = (1/9, 0, 1/7)", "equivalent_wavevectors": 6, "frequency_cm-1": 37, "speed_km_per_s": 3.5, "lifetime_ps": 15, "percent_of_heat": 2.8}, {"branch": 3, "at": "q = (0, 1/9, 1/7)", "equivalent_wavevectors": 6, "frequency_cm-1": 59, "speed_km_per_s": 5.4, "lifetime_ps": 5.8, "percent_of_heat": 2.6}], "heat_capacity_weighted_anharmonic_linewidth_percent_of_frequency": 4.6, "cubic_forces_at_classical_thermal_displacements_percent_of_harmonic": 20, "four_phonon_percent_of_heat_carrying_phonons_scattering": 11, "tunnelling_percent_of_conductivity": 23}, "structure": {"cell": {"a": 5.767, "c": 7.084}, "sites": [["Ba", "1a", 0, 0, 0], ["Ba", "2d", "1/3", "2/3", 0.3357], ["Ni", "1b", 0, 0, 0.5], ["Nb", "2d", "1/3", "2/3", 0.8214], ["O", "3e", 0.5, 0, 0], ["O", "6i", 0.1713, 0.8287, 0.6741]], "relaxed_in": "r²SCAN+U (U = 2.4 eV on Ni)", "starting_structure": "a calculated one from the Open Quantum Materials Database"}, "ground_state": {"method": "r²SCAN+U", "program": "dft", "energy_above_hull_meV_per_atom": 0, "magnetic_order": "antiferromagnetic"}, "notes_on_the_results": {"notes": ["The forces are those of the antiferromagnetic state that was calculated, at 0 K. Its spins then have less symmetry than the crystal, so the fit averages the force constants over their domains, and misses the harmonic forces by 0.4%. Heat that the spins carry is left out, and so is their scattering of phonons. That scattering would lower the lattice's part, above all where the spins are disordered. In our test at 300 K, MnF₂, MnO and MnTe, and NiO and Fe₂O₃ with a U, came out at 0.7 to 1.4 times their measured conductivities, but Cr₂O₃ at 3.4 times.", "The conductivity would be 10% higher without four-phonon scattering, and unchanged in the relaxation-time approximation.", "Our own correction for the longest sound waves, which phono3py's mesh samples poorly, gives 12% of the conductivity.", "Tunnelling isn't calculated again for the mean values without four-phonon scattering, with one isotope of each element and in grains, but is held at 0.64 W/(m K).", "By the fitted force constants, the lowest optical mode at Γ is 100 cm⁻¹, moving the atoms mostly along c, with 94% of its kinetic energy on Ba (69% on Ba1 and 25% on Ba2); and the lowest mode of the waves that double the cell, at A, is 61 cm⁻¹, moving the atoms mostly perpendicular to c, with 65% of its kinetic energy on Ba (35% on Ba1 and 30% on Ba2), 25% on Nb and 10% on O.", "At 600 K its phonons are strongly damped. Heat then also shifts their frequencies, which is left out, and can change the value by a third or more.", "A separate calculation of its harmonic spectrum, by frozen waves, found no imaginary mode at its own wavevectors."]}, "run_times": {"this_property": ["Drawing of randomly displaced supercells: 3 s on 4 vCPUs (AMD EPYC).", "r²SCAN+U single point, 48 runs (spin-polarised): from 22 s (150 atoms, 1 k-point) to 2.7 min (150 atoms, 6 k-points) on 16 vCPUs (AMD EPYC), summing to 47 min.", "PBEsol+U single point (30 atoms, 24 k-points, spin-polarised): 20 s on 4 vCPUs (AMD EPYC).", "PBEsol+U single point (30 atoms, 96 k-points, spin-polarised): 19 s on 16 vCPUs (AMD EPYC).", "PBEsol+U relaxation (30 atoms, 24 k-points, spin-polarised, 6 steps): 14 s on 16 vCPUs (AMD EPYC).", "PBEsol+U single point with band energies, 2 runs (30 atoms, 96 k-points, spin-polarised): 23 s (bands at 27 k-points) and 63 s (bands at 72 k-points) on 16 vCPUs (AMD EPYC).", "PBEsol+U DFPT permittivity and Born charges with their ground state (30 atoms, 24 k-points, 48-point k-mesh for the field's response in a reduced basis, spin-polarised): 5.7 min on 16 vCPUs (AMD EPYC).", "phono3py and FourPhonon, phonon Boltzmann transport with three-phonon scattering and randomly sampled four-phonon processes, after a fit of force constants to given forces (15 atoms, 567 three-phonon q-points): 4.3 min on 16 vCPUs (Intel Xeon).", "Together these used 16 vCPU-hours."]}}